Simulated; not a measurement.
{"formula": "Cs2BeGeSe4", "space_group": "Fddd", "property": "effective masses", "method": {"name": "r²SCAN+rVV10 without spin–orbit coupling or phonons, as the bare bands' conductivity masses, averaged over each edge's carriers at 300 K", "program": "The DFT code and BoltzTraP2 26.3.1", "known_error": "In our tests against HSE06 with spin–orbit coupling, r²SCAN's mean masses were 8% off for the electrons of 12 semiconductors and 13% off for the holes of nine, which were mostly too light."}, "notes": ["A carrier's mass is the harmonic mean over directions.", "The distance to the next band is the least at one k-point, among the states within 0.1 eV of the edge.", "Values are capped at 50 mₑ. A heavier mass is only rough, and the interpolation's noise can make it far too light.", "Coordinates of k are in the reciprocal axes of the conventional cell.", "The remaining notes are on the crystal's structure and ground state.", "The gap in r²SCAN+rVV10 is typically 20 to 30% too narrow, by our tests."], "structure": {"origin_choice": 2, "cell": {"a": 5.926, "b": 13.652, "c": 25.255}, "sites": [["Cs", "16g", 0.125, 0.125, 0.3039], ["Be", "8a", 0.125, 0.125, 0.125], ["Ge", "8b", 0.125, 0.125, 0.625], ["Se", "32h", 0.1162, 0.2846, 0.4255]], "relaxed_in": "r²SCAN+rVV10", "starting_structure": "a calculated one from the Alexandria database"}, "values": {"electron_mass_mₑ": 1.2, "electron_masses_by_direction_mₑ": {"along a": 0.56, "along b": 1.4, "along c": 20}, "electron_density_of_states_mass_mₑ": 4.0, "effective_density_of_conduction_states_at_300_K_per_cm3": 2e+20, "conduction_bottom_at": "near k = (0.4, 1, 0.33)", "distance_to_the_next_conduction_band_eV": 0.0, "hole_mass_mₑ": 1.7, "hole_masses_by_direction_mₑ": {"along a": 1.1, "along b": 1.3, "along c": "over 50"}, "hole_density_of_states_mass_mₑ": 3.2, "effective_density_of_valence_states_at_300_K_per_cm3": 1.4e+20, "valence_top_at": "Γ", "distance_to_the_next_valence_band_eV": 0.0}, "ground_state": {"method": "r²SCAN+rVV10", "program": "dft", "energy_above_hull_meV_per_atom": 7, "magnetic_order": "none"}, "notes_on_the_results": {"notes": ["Holes, whose edge lies at Γ: 1.08 mₑ along a, 1.28 along b and over 110 along c, with a harmonic mean of 1.75. Their density-of-states mass, with all bands and valleys, is 3.19 mₑ. At the edge's own wavevector, the next band lies 0.01 eV lower. Among the states within 0.1 eV of the edge, that vertical distance falls to zero."]}, "run_times": {"this_property": ["r²SCAN+rVV10 single point with band energies, 5 runs (16 atoms, 20 k-points): from 6 s (bands at 37 k-points) to 74 s (bands at 320 k-points) on 16 vCPUs, summing to 3.4 min.", "r²SCAN+rVV10 single point with band energies (16 atoms, 20 k-points, bands at 2 k-points): 18 s on 4 vCPUs (Intel Xeon).", "BoltzTraP2, band interpolation and Boltzmann transport (16 atoms, 7 bands, 354 irreducible k-points): 4 s on 4 vCPUs (AMD EPYC).", "Together these used 55 vCPU-minutes."]}}